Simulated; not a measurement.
{"formula": "IrAu5Zn6", "space_group": "C2/m", "property": "optical response and colour of a metal", "method": {"name": "r²SCAN", "program": "dft", "known_error": "In our tests on 21 metals, its reflectance near 633 nm missed the measured one by 4 percentage points in the median, but by 19 to 28 in copper, TiN and AuAl₂, and in an earlier test by 38 in VN."}, "notes": ["The spectrum is that of independent particles, without local fields or spin–orbit coupling. The free electrons' damping isn't calculated, but taken as 0.1 eV. The transitions between bands are smeared by 0.1 eV, and their lifetimes, which would smooth peaks and dips, are left out.", "A reflectance is a flat surface's at normal incidence, and the colour is that of its mirror reflection in daylight. They and ε are means over polarisations. The film is free-standing and has that mean ε, and the sunlight is AM1.5G. The sphere is far smaller than the wavelength, and a value for a range is a mean over photon energy.", "r²SCAN puts the filled d bands of Au too high, so any transitions from them begin too low, in a true metal by some tenths of an eV.", "The lowest plasmon is taken as the first energy at which ε₁ rises through zero with an ε₂ under 2, or under 5 if that zero is sharp."], "values": {"unscreened_plasma_energy_of_free_electrons_eV": 6.31, "least_unscreened_plasma_energy_over_polarisations_eV": 5.6, "polarisation_of_plasmon_and_onset": "in the direction in which the crystal conducts best", "lowest_plasmon_eV": null, "interband_onset_eV": null, "reflectance_percent": {"450 nm": 56, "550 nm": 63, "633 nm": 72, "650 nm": 74}, "permittivity_at_633_nm": {"ε1": -14, "ε2": 12}, "interband_ε2": {"0.5 eV": 116, "0.75 eV": 72, "1 eV": 44, "1.25 eV": 29, "1.5 eV": 19, "2 eV": 11, "3 eV": 11, "5 eV": 5.9}, "plasmonic_quality_−ε1/ε2_at_633_nm": 1.2, "colour_CIELAB": {"L*": 84, "a*": 3, "b*": 7, "C*": 8}, "sunlight_absorbed_by_an_opaque_piece_percent": 26, "daylight_through_a_10_nm_film_percent": 32, "width_of_hyperbolic_range_eV": 0.0, "absorption_of_a_small_sphere_in_water_um2_per_um3": {"400 to 700 nm": 19, "700 to 1350 nm": 2.8}, "mean_interband_ε2_from_800_to_2500_nm": 51}, "structure": {"cell": {"a": 14.219, "b": 5.749, "c": 4.642, "beta": 104.79}, "sites": [["Ir", "2a", 0, 0, 0], ["Au", "2b", 0, 0.5, 0], ["Au", "4i", 0.1732, 0, 0.7294], ["Au", "4i", 0.3334, 0, 0.2979], ["Zn", "4h", 0, 0.2338, 0.5], ["Zn", "8j", 0.1603, 0.2425, 0.2128]], "relaxed_in": "r²SCAN", "starting_structure": "a calculated one from the Alexandria database"}, "ground_state": {"method": "r²SCAN", "program": "dft", "energy_above_hull_meV_per_atom": 23, "magnetic_order": "none"}, "notes_on_the_results": {"notes": ["The free electrons' plasma energy is 6.31 eV (7.4 nearly perpendicular to the ab plane, 5.8 at 7° from a and 5.6 along b). The plasmon is given for light polarised in the direction in which the crystal conducts best. That polarisation's ε₁ first rises through zero at 7.79 eV, but with an ε₂ of 3.3 that is too damped to count as a plasmon. With such a loss a zero counts only if its width is under a fifth of its energy, and this one's width is 5.63 eV. That polarisation has no plasmon up to 23 eV.", "For light polarised in the direction in which the crystal conducts best, the ε₂ of the transitions between bands is already over 1 at 0.3 eV, the lowest energy that is looked at, so no onset is given.", "At 633 nm, by axis, ε is −19 + 12i at 9° from c, −16 + 12i nearly perpendicular to the bc plane and −7.8 + 11i along b. Depending on the polarisation, the reflectance runs from 62 to 79%, a contrast of 17 points.", "The absorption of a small sphere of it in water has no strong, clear peak between 0.5 and 5 eV, but rises to 82 μm² per μm³ by 5 eV. The sphere's plasmon needs ε₁ near −3.5 and a small ε₂.", "From 7.52 eV to 7.87 eV, ε₁ is negative for one polarisation and positive for another. But to count as hyperbolic it has to be larger in size than ε₂ in both, and no such range is 0.05 eV wide. Within that stretch it comes nearest at 7.76 eV, where ε is −0.11 + 3.2i at 47° from a and 0.11 + 3.5i at 32° from c."]}, "run_times": {"this_property": ["r²SCAN single point with independent-particle optics (12 atoms, 378 k-points, 189-point k-mesh for the optics, 156 bands, k·p interpolation between the k-points): 47 s on 16 vCPUs (AMD EPYC)."]}}